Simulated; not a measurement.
{"formula": "Ag9GaS6", "space_group": "P1", "property": "relaxed structure and formation energy", "method": {"name": "r²SCAN", "program": "dft", "known_error": "On compounds other than oxides and halides in our tests, it missed measured formation enthalpies by 0.06 eV per atom and volumes by 1.6% on average. Its competing phases and elements may have used any of our builds. Put on one zero, their energies agreed within 0.13 meV per atom in nine of ten, but about one magnetic run in fifty ended in another state."}, "notes": ["A learned potential took the relaxation's first steps, and DFT finished it. No distortion of lower symmetry was looked for, except any that an order of spins or orbitals brings, so the crystal may be unstable against one.", "The hull is built from a list of measured and predicted phases of these elements, in the same method. Most of those were relaxed by a learned potential and then loosely by DFT, which in a few left the potential's cell as it was.", "In our tests the cohesive energies of 22 transition metals missed by 0.4 eV per atom on average, and a compound carries its elements' errors in proportion.", "A label such as Ag1 counts that element's sites, in the structure's order.", "The formation energy is relative to fcc Ag, α-Ga and orthorhombic S₈.", "Our list of phases has no other structure of this formula, so none was compared.", "r²SCAN puts Cu's and Ag's filled d levels too high, so such a compound's gap is typically 0.6 to 1.1 eV too narrow, and can close."], "caution": "Some of these results are doubtful; see the notes after them.", "structure": {"cell": {"a": 7.569, "b": 7.614, "c": 7.651, "alpha": 89.96, "beta": 60.43, "gamma": 60.32}, "sites": [["Ag", "1a", 0, 0, 0], ["Ag", "1a", 0.0283, 0.1967, 0.6112], ["Ag", "1a", 0.2842, 0.7417, 0.5503], ["Ag", "1a", 0.3285, 0.9634, 0.1316], ["Ag", "1a", 0.4809, 0.5061, 0.0033], ["Ag", "1a", 0.5205, 0.9855, 0.5415], ["Ag", "1a", 0.6091, 0.344, 0.5738], ["Ag", "1a", 0.6783, 0.0521, 0.8531], ["Ag", "1a", 0.9305, 0.6208, 0.5372], ["Ga", "1a", 0.9487, 0.5071, 0.0472], ["S", "1a", 0.1801, 0.3894, 0.6857], ["S", "1a", 0.2066, 0.3651, 0.154], ["S", "1a", 0.4657, 0.7339, 0.7658], ["S", "1a", 0.6931, 0.3978, 0.1918], ["S", "1a", 0.7125, 0.8688, 0.1458], ["S", "1a", 0.9751, 0.9537, 0.4579]], "relaxed_in": "r²SCAN", "before_relaxation": {"source": "a guess, made by putting other elements into another crystal's structure, and relaxing or resizing it with learned potentials", "space_group": "P1", "cell": {"a": 7.605, "b": 7.626, "c": 7.67, "alpha": 89.86, "beta": 60.44, "gamma": 60.15}, "sites": [["Ag", "1a", 0, 0, 0], ["Ag", "1a", 0.0227, 0.2058, 0.618], ["Ag", "1a", 0.2933, 0.7447, 0.5416], ["Ag", "1a", 0.3239, 0.9756, 0.1356], ["Ag", "1a", 0.474, 0.5132, 0.0051], ["Ag", "1a", 0.5179, 0.9907, 0.5405], ["Ag", "1a", 0.6105, 0.3498, 0.5707], ["Ag", "1a", 0.678, 0.0571, 0.8506], ["Ag", "1a", 0.9224, 0.6305, 0.5405], ["Ga", "1a", 0.9493, 0.5113, 0.0431], ["S", "1a", 0.1816, 0.3964, 0.6827], ["S", "1a", 0.2005, 0.3746, 0.1553], ["S", "1a", 0.4638, 0.7401, 0.7666], ["S", "1a", 0.697, 0.3999, 0.1845], ["S", "1a", 0.7113, 0.8727, 0.1442], ["S", "1a", 0.9757, 0.9596, 0.4583]]}}, "values": {"formation_energy_eV_per_atom": -0.252, "energy_above_hull_meV_per_atom": 0, "cohesive_energy_eV_per_atom": 3.15, "band_gap_eV": 0.38, "gap_is_direct": true, "least_direct_gap_eV": 0.38, "density_g_per_cm3": 6.49, "volume_Å3_per_atom": 19.71, "magnetic_order": "none", "dimensions_of_bonding": 3, "is_polar": true, "nearest_neighbours_Å": {"Ga–S": 2.26, "Ag–S": 2.47}, "neighbours": {"Ag1": "3 S (1 at 2.53, 1 at 2.54 and 1 at 2.60 Å) and 3 Ag (1 at 2.97, 1 at 3.01 and 1 at 3.02 Å)", "Ag2": "2 S at 2.47 and 2.48 Å (166° apart) and 7 Ag at 2.91 to 3.13 Å", "Ag3": "4 S (3 at 2.54 to 2.75 and 1 at 3.19 Å) and 6 Ag at 2.88 to 3.28 Å [1 more S at 3.77 Å]", "Ag4": "4 S (1 at 2.65, 1 at 2.69 and 2 at 2.70 Å) and 4 Ag at 2.87 to 3.09 Å [AgS₄ tetrahedron, angles 90 to 116°]", "Ag5": "3 S (1 at 2.51, 1 at 2.52 and 1 at 2.58 Å) and 4 Ag at 2.95 to 3.13 Å", "Ag6": "4 S (3 at 2.54 to 2.62 and 1 at 3.05 Å) and 5 Ag at 2.95 to 3.28 Å [AgS₄ tetrahedron, uneven bonds, angles 91 to 121°]", "Ag7": "4 S (1 at 2.59, 1 at 2.72 and 2 at 2.75 Å) and 5 Ag at 2.88 to 3.15 Å", "Ag8": "3 S (1 at 2.53, 1 at 2.68 and 1 at 2.69 Å) and 8 Ag at 2.87 to 3.28 Å", "Ag9": "4 S at 2.59 to 2.75 Å and 4 Ag at 2.95 to 3.28 Å [AgS₄ tetrahedron, angles 100 to 116°]", "Ga": "4 S (1 at 2.26, 2 at 2.27 and 1 at 2.28 Å) [GaS₄ tetrahedron, angles 106 to 116°]", "S1": "1 Ga at 2.28 Å and 5 Ag (4 at 2.47 to 2.75 and 1 at 3.19 Å)", "S2, S4 and S5": "1 Ga at 2.26 to 2.27 Å and 4 Ag at 2.51 to 2.75 Å", "S3": "7 Ag at 2.52 to 2.72 Å", "S6": "7 Ag at 2.48 to 3.05 Å"}, "shortest_distances_of_other_pairs_Å": {"Ag–Ga": 3.68}, "lowest_mixture_of_other_formulas": [{"formula": "Ag2S", "space_group": "Cmcm", "share_of_atoms": 0.75, "formation_energy_eV_per_atom": -0.125, "structure_is_from": "the Materials Project"}, {"formula": "AgGaS2", "space_group": "I-42d", "share_of_atoms": 0.25, "formation_energy_eV_per_atom": -0.634, "structure_is_from": "the Materials Project"}], "energy_above_that_mixture_meV_per_atom": 0}, "measured": ["Measured on Ag9GaS6 (phase not stated): formation enthalpy -393.9 kJ/mol (298 K, EMF).", "Measured on Ag9GaS6 (phase not stated): formation enthalpy -0.2552 eV/atom (298 K, EMF)."], "notes_on_the_results": {"notes": ["With a gap as narrow as this crystal's, r²SCAN can put the wrong valley lowest, as it does in Ge.", "Through its 2 to 4 S, each Ag shares a face with 0 to 1 Ag, edges with 0 to 2 Ag, and corners with 10 to 16 Ag (Ag–S–Ag 68 to 165°) and 1 to 2 Ga. Through its 4 S, Ga shares corners with 17 Ag.", "The relaxed crystal is itself among the listed phases, one built by analogy with a form of Ag₉AlS₆.", "No moments survive from a start with parallel spins.", "The band gap is direct, at Γ."]}, "run_times": {"relaxation_and_ground_state": ["The learned potential PET-MAD, first guess at the structure, which DFT may not use (16 atoms): 11 s on 4 vCPUs (AMD EPYC).", "r²SCAN single point, 2 runs (16 atoms): 23 s (48 k-points, light settings) and 30 s (3×3×3 k-mesh, spin-polarised) on 4 vCPUs (AMD EPYC).", "r²SCAN single point, 3 runs (16 atoms): from 14 s (48 k-points, spin-polarised, light settings) to 34 s (192 k-points) on 16 vCPUs (AMD EPYC), summing to 70 s.", "r²SCAN relaxation (16 atoms, 4×4×4 k-mesh, 5 steps): 31 s on 16 vCPUs (AMD EPYC).", "r²SCAN single point with band energies, 3 runs (16 atoms, 4×4×4 k-mesh): from 18 s (bands at 15 k-points) to 45 s (bands at 228 k-points) on 16 vCPUs (AMD EPYC), summing to 82 s.", "Together these used 53 vCPU-minutes."]}}